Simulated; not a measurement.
{"formula": "ZnIn4", "space_group": "I4/mmm", "property": "relaxed structure and formation energy", "method": {"name": "r²SCAN", "program": "dft", "known_error": "On alloys and other crystals with few anions or none in our tests, it missed measured formation enthalpies by 0.05 eV per atom and volumes by 1.5% on average. Its competing phases and elements may have used any of our builds. Put on one zero, their energies agreed within 0.13 meV per atom in nine of ten, but about one magnetic run in fifty ended in another state."}, "notes": ["A learned potential took the relaxation's first steps, and DFT finished it. No distortion of lower symmetry was looked for, except any that an order of spins or orbitals brings, so the crystal may be unstable against one.", "The hull is built from a list of measured and predicted phases of these elements, in the same method. Most of those were relaxed by a learned potential and then loosely by DFT, which in a few left the potential's cell as it was.", "The states at the Fermi level are averaged over about 0.1 eV.", "A label such as In1 counts that element's sites, in the structure's order.", "The formation energy is relative to hcp Zn and tetragonal In."], "values": {"formation_energy_eV_per_atom": 0.055, "energy_above_hull_meV_per_atom": 71, "cohesive_energy_eV_per_atom": 2.16, "band_gap_eV": 0.0, "states_at_fermi_level_per_eV_per_atom": 0.39, "unenhanced_sommerfeld_coefficient_mJ_per_K2_per_mol_of_atoms": 0.91, "density_g_per_cm3": 7.29, "volume_Å3_per_atom": 23.9, "magnetic_order": "none", "dimensions_of_bonding": 3, "is_polar": false, "nearest_neighbours_Å": {"Zn–In": 3.0, "In–In": 3.24}, "neighbours": {"Zn": "8 In at 3.00 Å and 4 Zn at 3.24 Å [cuboctahedron]", "In1": "12 In (4 at 3.24, 4 at 3.39 and 4 at 3.40 Å) [cuboctahedron]", "In2": "4 Zn at 3.00 Å and 8 In (4 at 3.24 and 4 at 3.39 Å)"}, "lowest_mixture_of_other_formulas": [{"formula": "In", "space_group": "Cmce", "share_of_atoms": 0.8, "formation_energy_eV_per_atom": -0.019, "lies_below_the_elements_reference": true, "structure_is_by_analogy": true}, {"formula": "Zn", "share_of_atoms": 0.2}], "energy_above_that_mixture_meV_per_atom": 71}, "structure": {"cell": {"a": 3.242, "c": 22.743}, "sites": [["Zn", "2a", 0, 0, 0], ["In", "4e", 0, 0, 0.1947], ["In", "4e", 0, 0, 0.4152]], "relaxed_in": "r²SCAN", "before_relaxation": {"source": "a calculated one from the Alexandria database", "space_group": "Fmmm", "cell": {"a": 4.508, "b": 4.724, "c": 23.267}, "sites": [["Zn", "4a", 0, 0, 0], ["In", "8i", 0, 0, 0.1954], ["In", "8i", 0, 0, 0.4139]]}}, "notes_on_the_results": {"notes": ["The crystal's relaxation began in space group Fmmm with 5 atoms in the primitive cell, and ended within 0.03 Å of the higher symmetry of space group I4/mmm.", "Another structure of this formula, one from Alexandria in space group Fmmm, is level with the crystal, and has nearly the same volume.", "No moments survive from a start with parallel spins."]}, "run_times": {"relaxation_and_ground_state": ["The learned potential PET-MAD, first guess at the structure, which DFT may not use (5 atoms): 11 s on 4 vCPUs (AMD EPYC).", "r²SCAN single point, 3 runs (5 atoms): from 5 s (256 k-points, light settings) to 9 s (256 k-points, spin-polarised, light settings) on 4 vCPUs (AMD EPYC), summing to 23 s.", "r²SCAN relaxation, 2 runs (5 atoms, 351 k-points): 10 s (2 steps) and 16 s (6 steps) on 4 vCPUs (AMD EPYC).", "r²SCAN relaxation (5 atoms, 675 k-points, 11 steps): 19 s on 16 vCPUs (AMD EPYC).", "r²SCAN single point with band energies (5 atoms, 405 k-points, bands at 282 k-points): 15 s on 4 vCPUs (AMD EPYC).", "Together these used 10 vCPU-minutes."]}}